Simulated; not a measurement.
{"formula": "Ca3V2O3S4", "space_group": "P6_3", "property": "magnetocrystalline anisotropy and orbital moments", "method": {"name": "r²SCAN with spin–orbit coupling, in the projected form, by second variation, without the spins' canting", "program": "dft", "known_error": "Our tests hardly cover such a crystal, and so don't give its error. r²SCAN has no unique form for spins that can tilt. On 60 random magnets with small cells, in the DFT code but with older PAW data and coarser k-meshes, the spin–orbit part in its multicollinear form, which we trust less, differed from the projected form's by a median of 21%, and had the other sign for 6."}, "notes": ["These values belong to the calculated collinear order, which may well not be the real one, and another order would have others.", "The anisotropy is for 0 K, and includes the dipolar energy. We haven't tested the orbital moments against measurements.", "An element's sites are numbered as they come in the structure.", "The remaining notes are on the crystal's structure and ground state.", "r²SCAN can choose the wrong magnetic order, or give one to a crystal that really has none."], "caution": "Some of these results are doubtful; see the notes after them.", "structure": {"cell": {"a": 9.243, "c": 5.791}, "sites": [["Ca", "6c", 0.0582, 0.3765, 0], ["V", "2a", 0, 0, 0.2825], ["V", "2b", "1/3", "2/3", 0.6271], ["O", "6c", 0.1375, 0.5961, 0.7294], ["S", "2b", "1/3", "2/3", 0.2442], ["S", "6c", 0.0331, 0.2273, 0.5329]], "relaxed_in": "r²SCAN", "starting_structure": "a guess, made by putting other elements into another crystal's structure, and relaxing or resizing it with learned potentials"}, "values": {"anisotropy_constant_MJ_per_m3": 0.11, "anisotropy_energy_meV_per_magnetic_atom": 0.14, "easy_axis": "c", "hard_axis": "[1 0.89 0]", "direction_is_clear_of_the_known_error": null, "spin_magnetisation_T": 0.11, "orbital_moments_μB": {"spins along c": {"V1": -0.038}, "spins along [−0.70 1 0]": {"V1": -0.025}}}, "ground_state": {"method": "r²SCAN", "program": "dft", "energy_above_hull_meV_per_atom": 28, "magnetic_order": "ferromagnetic", "kind_of_order_is_decided_in_this_method": false}, "notes_on_the_results": {"notes": ["These values may be far off, even in sign, since it is an insulator whose V has 2 of one spin's d orbitals, and none of the other's, over 80% full.", "Spin–orbit coupling is added to the collinear state by second variation. In r²SCAN the spin moments within atomic spheres are V1 1.70 μB. Without spin–orbit coupling, and on a rough k-mesh, the gap is about 0.2 eV.", "The easiest direction comes out as c. Spins along [−0.70 1 0] cost 0.143 meV per magnetic atom more, and along [1 0.89 0], the hardest, 0.193. The barrier between the first two is K = 0.107 MJ/m³, to within about 0.003 from the k-points and their smearing. In our tests on insulators semilocal functionals have missed by as much as this K, so which direction is easiest is in some doubt. The order has less symmetry than the crystal, and these directions are for one of its domains.", "In meV per magnetic atom, the energy along [−0.70 1 0] less that along c is made of +0.117 from spin–orbit coupling in second variation and +0.026 from the dipolar fields between the atoms (without a sample's shape). Half the change in each element's spin–orbit energy is Ca −0.003, V +0.102, O +0.000, S +0.018. That splits what two elements cause together equally between them, and would add up to the first part if second order were exact.", "Orbital moments are means over a site's atoms, projected on orthogonalised (Löwdin) atomic orbitals, in second variation, and positive where parallel to the atom's spin.", "The anisotropy field 2|K|/M would be 2.47 T and the hardness 3.37, but no field, magnetic hardness or energy product is given as a value where μ₀M is under 0.2 T.", "The dipolar part is summed over the spin density of the run without spin–orbit coupling. It leaves out each atom's field on itself, taking an atom to be all the points that lie nearest to it. With touching spheres as the atoms, it would be +0.024 meV per magnetic atom, in place of +0.026.", "In its projected form, r²SCAN sees the spin density only along the direction that is being tested, so a tilt of the spins away from that direction has no exchange field. Symmetry lets the spins cant when they lie along some of these directions. The projected form leaves out the energy of that canting, which can exceed the whole anisotropy, and reverse its sign. Second variation in the multicollinear form, which includes canting but can also give an ion a false anisotropy, above all one of spin ½, would make the whole energy along [−0.70 1 0] less that along c +0.176 meV per magnetic atom, in place of +0.143.", "The finest k-mesh has 360 points, with a smearing of 0.05 eV. The directions are compared by their free energies at that smearing. The PAW data and the cutoff, of 594 eV, are the defaults of the DFT code.", "The remaining notes are on the crystal's structure and ground state.", "The magnetic order is undecided, since the lowest states are too close to rank with confidence.", "A distortion to a lower symmetry shifts atoms by up to 0.01 Å, which is averaged out in the structure that is given.", "Without a U, the gap in r²SCAN of a compound with moments on an open d shell can be several times too narrow."]}, "run_times": {"this_property": ["r²SCAN single point (24 atoms, 45 k-points, spin-polarised): 88 s on 8 vCPUs (Intel Xeon).", "NumPy and SciPy, dipolar sum over the spin density: 19 s on 8 vCPUs (Intel Xeon).", "r²SCAN single point with force-theorem magnetic anisotropy, continued from the converged state, 2 runs (24 atoms, 45 k-points, 360-point k-mesh for the non-self-consistent bands, spin-polarised): 11 to 15 min each on 8 vCPUs (Intel Xeon).", "Together these used 3.7 vCPU-hours."]}}